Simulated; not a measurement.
{"material": "amorphous SiO₂/largely crystalline HfO₂ with an oxide layer of 75% C and 25% Lu", "family": "dipole layers between amorphous silica and largely crystalline hafnia", "design": {"dopant": "Lu", "codopant": "C", "share": 75}, "added_cations_1e14_per_cm2": {"C": 5.44, "Lu": 1.81}, "method": "Learned potentials made this structure. NEP89 quenched the two films, and PET-MAD relaxed them, and then, with every mass set to 25 u, melted the middle of the stack at 5000 K, held it at 3200 K for 4.5 ps, cooled it to 1400 K in 9 ps and then to 100 K, and relaxed it. r²SCAN at 500 eV (PAW, Γ point, dipole correction) then relaxed it for up to 12 steps, towards 0.12 eV/Å. Atoms tagged 0 stayed where the potentials put them, and those tagged 2 moved as one body. The undoped stacks' and crystalline oxides' values were calculated beforehand in the DFT code, with the same PAW files. A threshold shift is the vacuum step of a blank, which is the same stack with a layer of HfO₂, less this stack's. In trials with C alone, no chain of bonds joined the silica to the hafnia in 12 of 16 cells. The shift of such a cell is that of two separate faces with the oxide between them, and not of a bonded gate stack. About half of the carbon was free CO₂.", "check_against_measurements": "This method missed its check: for six elements, differences between mean shifts were 0.32 V off, where 0.25 was allowed and predicting no change gives 0.44. That supports a large change's direction, and not its size. The other quantities are unchecked. No measured shift was compared for C. No measured shift was compared for Lu.", "limits": "There is no silicon channel, gate metal or fixed charge, and the layer was put at the interface by hand. The potentials have no explicit long-range electrostatics. PET-MAD's energies favour large dipoles more than r²SCAN's do, so it probably exaggerates differences between layers. The slab's free faces can set its gap. The melt's height is fixed by an assumed volume for each oxide, which the added thickness mostly repeats.", "note": "This is one small glass. Its step scatters from glass to glass by 0.6 to 1.2 V, depending on the layer, so only the mean of many is a prediction. A state's shares are as the DFT code divides it among the atoms, and another division would give other shares.", "zero_of_the_shifts": "The blank only adds HfO₂ to HfO₂, which should shift nothing, yet its vacuum step lies 0.26 ± 0.05 V from that of the stack with no layer, for an unknown cause. So the zero of these shifts is unsure by about that much, and those from the blank were mostly more negative than the measured ones.", "threshold_shift_of_all_cells_V": {"mean": -0.466, "standard_error": 0.112, "cells": 119, "mean_from_the_stack_with_no_layer": -0.196}, "r2SCAN": {"vacuum_step_hafnia_less_silica_eV": -3.163, "slab_gap_eV": 3.248, "highest_filled_state_shares": {"O": 0.91, "Si": 0.03, "Hf": 0.0, "C": 0.0, "Lu": 0.05}, "lowest_empty_state_shares": {"O": 0.39, "Si": 0.0, "Hf": 0.61, "C": 0.0, "Lu": 0.0}, "threshold_shift_V": 1.258, "largest_force_left_eV_per_angstrom": 0.329, "dopants": {"C": {"effective_coordination_number": 2.3, "oxygen_bond_angstrom": 1.199, "share_of_its_oxygens_on_Si": 0.14, "share_of_its_oxygens_on_Hf": 0.14}, "Lu": {"effective_coordination_number": 4.23, "oxygen_bond_angstrom": 2.128, "share_of_its_oxygens_on_Si": 0.5, "share_of_its_oxygens_on_Hf": 0.3}}, "Si_O_Si_bridges": 42, "oxygens_on_one_Si": 12, "O_O_bonds": 0}, "structure_from_the_learned_potentials": {"cell_angstrom": [10.5, 10.5, 30.0], "elements": "O O O O O Si O Si O O O O Si O Si O Si O Si O O O O Si O Si Si Si O Si O O O Si O Si Si O Si Si O O Si O O Si O Si O O O O O O O Si Si O O O O Si O O O O O O Si O O Si O Hf O O O O Hf Hf O O Hf O O Hf O O Hf O Hf O O O O O Hf O Hf O O O O O O O Hf O O O Hf Hf Hf O O Hf O Hf Hf O O O Hf Hf Hf O O O O O O Hf Hf Hf O O Hf O O O O O O Hf C O O Lu C O C C C Lu O C O O O O O O O O O O O", "tags": "00010111010101100110000000010110111000000010110111001100010111111011110112222121121122112121222212112222122121122112121222111122211211121111121211111111111111111111111", "positions_angstrom": [[1.98, 3.914, 7.91], [7.871, 2.614, 8.028], [5.545, 5.747, 6.532], [5.528, 8.493, 10.555], [4.013, 0.08, 5.952], [1.672, 1.638, 11.986], [4.419, 6.705, 9.028], [10.087, 2.413, 13.769], [9.98, 6.447, 5.15], [9.619, 3.572, 12.704], [4.756, 4.007, 8.3], [1.261, 7.285, 14.746], [0.583, 4.335, 8.64], [7.122, 3.878, 12.522], [4.322, 9.112, 11.493], [0.914, 9.46, 8.89], [7.845, 2.907, 6.413], [1.78, 3.23, 11.805], [2.146, 10.372, 9.496], [8.814, 4.104, 5.892], [8.344, 1.584, 5.578], [6.611, 7.559, 8.209], [1.002, 4.284, 5.496], [5.262, 9.753, 6.568], [1.362, 9.98, 6.376], [8.335, 0.04, 6.1], [10.143, 5.045, 5.991], [8.406, 3.522, 11.638], [5.351, 8.254, 5.944], [5.949, 6.012, 18.617], [0.368, 1.298, 12.881], [2.798, 0.661, 8.204], [2.333, 6.79, 17.336], [4.537, 1.23, 12.926], [4.934, 2.624, 12.225], [9.176, 7.733, 5.789], [5.084, 4.227, 6.73], [10.095, 8.07, 7.085], [2.203, 3.553, 6.322], [0.196, 9.522, 7.441], [6.27, 3.27, 6.162], [4.989, 9.603, 8.155], [5.562, 4.144, 12.133], [9.394, 0.018, 7.355], [8.421, 2.081, 10.737], [4.536, 5.114, 9.511], [2.123, 1.965, 6.017], [1.869, 4.725, 11.175], [1.831, 5.831, 12.296], [5.672, 4.769, 10.617], [6.756, 10.362, 6.439], [8.835, 9.25, 5.171], [3.824, 8.144, 12.65], [5.039, 10.473, 12.047], [10.26, 2.956, 8.812], [2.582, 0.539, 6.604], [6.294, 7.138, 6.662], [3.177, 9.462, 10.347], [7.734, 7.048, 5.981], [5.629, 4.981, 19.875], [8.517, 4.355, 10.208], [3.568, 7.852, 17.458], [4.883, 6.993, 17.912], [6.257, 7.488, 14.517], [1.569, 0.965, 10.531], [10.331, 5.324, 7.593], [3.203, 4.731, 10.286], [0.723, 5.03, 10.068], [8.732, 2.94, 9.354], [4.804, 5.128, 13.111], [3.7, 4.014, 5.914], [5.313, 8.133, 9.01], [8.786, 4.978, 21.35], [1.772, 7.45, 23.322], [5.27, 0.767, 24.85], [0.022, 1.08, 23.023], [5.269, 3.574, 24.788], [3.092, 8.456, 18.931], [8.773, 2.2, 23.317], [5.111, 1.349, 19.192], [9.852, 6.958, 16.011], [1.77, 0.767, 24.845], [3.644, 3.866, 20.694], [2.308, 0.654, 17.502], [5.274, 8.827, 24.796], [5.273, 7.451, 23.326], [6.668, 5.304, 17.301], [9.535, 7.185, 12.476], [3.523, 10.116, 24.421], [1.75, 8.026, 21.073], [0.024, 10.118, 24.419], [3.754, 8.95, 16.303], [3.522, 1.081, 23.03], [8.773, 6.015, 24.847], [5.268, 6.013, 24.85], [7.026, 8.859, 22.845], [1.821, 1.418, 19.188], [0.022, 6.333, 23.028], [10.368, 3.628, 20.713], [5.199, 7.726, 21.233], [1.771, 6.014, 24.843], [3.522, 6.334, 23.027], [1.768, 3.574, 24.782], [7.022, 6.335, 23.034], [0.026, 2.453, 19.044], [3.516, 3.604, 22.832], [0.02, 4.863, 24.412], [5.036, 1.022, 14.49], [0.022, 8.854, 22.842], [8.743, 7.602, 21.225], [8.968, 6.082, 19.7], [3.518, 4.864, 24.414], [5.271, 2.2, 23.321], [2.953, 5.601, 20.226], [0.356, 5.236, 19.593], [7.023, 10.117, 24.426], [7.115, 7.057, 19.232], [1.771, 2.199, 23.314], [3.701, 9.069, 20.724], [1.775, 8.825, 24.791], [8.771, 3.576, 24.786], [0.017, 3.605, 22.829], [1.712, 6.745, 19.248], [3.68, 0.538, 16.07], [8.911, 1.111, 19.14], [3.49, 2.701, 19.102], [7.02, 3.608, 22.835], [7.022, 1.085, 23.036], [8.774, 8.826, 24.799], [10.332, 7.674, 19.178], [7.149, 3.435, 16.211], [7.02, 4.865, 24.418], [7.173, 3.619, 20.633], [10.319, 8.959, 20.71], [5.279, 2.609, 21.138], [8.777, 0.768, 24.847], [6.944, 8.624, 20.67], [1.775, 2.815, 21.096], [5.578, 9.952, 19.997], [5.189, 0.796, 17.282], [2.673, 2.276, 15.41], [3.531, 8.858, 22.84], [0.402, 0.079, 19.813], [8.773, 7.453, 23.327], [2.007, 3.304, 15.022], [8.861, 1.775, 14.541], [8.462, 9.93, 20.252], [3.26, 6.345, 13.598], [8.116, 9.773, 11.475], [3.298, 0.443, 20.267], [0.309, 7.1, 15.384], [10.37, 7.926, 12.159], [6.671, 8.477, 14.927], [7.29, 1.354, 15.742], [0.676, 8.707, 11.88], [6.401, 3.995, 17.049], [8.824, 2.326, 21.162], [2.483, 4.443, 14.915], [7.883, 9.908, 12.606], [0.687, 3.122, 14.805], [7.022, 1.926, 19.416], [8.296, 4.311, 19.095], [5.439, 3.486, 17.651], [2.91, 1.086, 12.883], [8.38, 9.599, 10.365], [8.436, 0.701, 17.378], [7.082, 9.467, 15.381]]}, "structure_after_r2SCAN": {"cell_angstrom": [10.5, 10.5, 30.0], "elements": "O O O O O Si O Si O O O O Si O Si O Si O Si O O O O Si O Si Si Si O Si O O O Si O Si Si O Si Si O O Si O O Si O Si O O O O O O O Si Si O O O O Si O O O O O O Si O O Si O Hf O O O O Hf Hf O O Hf O O Hf O O Hf O Hf O O O O O Hf O Hf O O O O O O O Hf O O O Hf Hf Hf O O Hf O Hf Hf O O O Hf Hf Hf O O O O O O Hf Hf Hf O O Hf O O O O O O Hf C O O Lu C O C C C Lu O C O O O O O O O O O O O", "tags": "00010111010101100110000000010110111000000010110111001100010111111011110112222121121122112121222212112222122121122112121222111122211211121111121211111111111111111111111", "positions_angstrom": [[1.98, 3.914, 7.91], [7.871, 2.614, 8.028], [5.545, 5.747, 6.532], [5.522, 8.529, 10.527], [4.013, 0.08, 5.952], [1.682, 1.796, 12.011], [4.345, 6.798, 8.913], [10.079, 2.878, 13.666], [9.98, 6.447, 5.15], [9.644, 3.87, 12.456], [4.756, 4.007, 8.3], [1.139, 7.943, 14.296], [0.583, 4.335, 8.64], [7.061, 4.023, 12.429], [4.362, 9.274, 11.406], [0.914, 9.46, 8.89], [7.845, 2.907, 6.413], [1.827, 3.362, 11.748], [2.108, 10.416, 9.5], [8.814, 4.104, 5.892], [8.344, 1.584, 5.578], [6.611, 7.559, 8.209], [1.002, 4.284, 5.496], [5.262, 9.753, 6.568], [1.362, 9.98, 6.376], [8.335, 0.04, 6.1], [10.143, 5.045, 5.991], [8.348, 3.712, 11.514], [5.351, 8.254, 5.944], [5.692, 7.205, 18.067], [0.455, 1.634, 13.063], [2.798, 0.661, 8.204], [2.093, 7.874, 16.907], [4.602, 1.526, 12.606], [4.86, 2.873, 11.785], [9.176, 7.733, 5.789], [5.084, 4.227, 6.73], [10.095, 8.07, 7.085], [2.203, 3.553, 6.322], [0.196, 9.522, 7.441], [6.27, 3.27, 6.162], [4.989, 9.603, 8.155], [5.525, 4.376, 11.964], [9.394, 0.018, 7.355], [8.398, 2.212, 10.742], [4.523, 5.226, 9.406], [2.123, 1.965, 6.017], [1.895, 4.852, 11.109], [1.86, 5.98, 12.211], [5.703, 5.092, 10.514], [6.756, 10.362, 6.439], [8.835, 9.25, 5.171], [3.887, 8.439, 12.663], [5.059, 10.705, 11.824], [10.26, 2.956, 8.812], [2.582, 0.539, 6.604], [6.294, 7.138, 6.662], [3.162, 9.518, 10.322], [7.734, 7.048, 5.981], [5.272, 6.288, 19.372], [8.445, 4.456, 10.051], [3.294, 8.964, 16.948], [4.662, 8.201, 17.339], [6.336, 8.223, 14.316], [1.554, 0.981, 10.624], [10.331, 5.324, 7.593], [3.227, 4.838, 10.234], [0.714, 5.087, 10.039], [8.724, 2.989, 9.318], [4.745, 5.259, 13.028], [3.7, 4.014, 5.914], [5.31, 8.163, 8.976], [8.52, 6.248, 20.759], [1.498, 8.834, 22.78], [4.995, 2.151, 24.308], [-0.253, 2.464, 22.481], [4.994, 4.958, 24.246], [2.855, 9.646, 18.398], [8.498, 3.584, 22.775], [4.849, 2.65, 18.569], [9.893, 7.359, 15.707], [1.495, 2.151, 24.303], [3.347, 5.137, 20.136], [2.033, 1.836, 16.862], [4.999, 10.211, 24.254], [4.999, 8.835, 22.784], [6.154, 6.336, 16.712], [9.32, 6.941, 12.151], [3.248, 11.499, 23.879], [1.486, 9.356, 20.549], [-0.251, 11.501, 23.877], [3.42, 9.988, 15.748], [3.247, 2.465, 22.488], [8.498, 7.398, 24.305], [4.993, 7.397, 24.307], [6.752, 10.243, 22.302], [1.545, 2.665, 18.507], [-0.253, 7.717, 22.486], [10.158, 4.913, 20.168], [4.941, 9.06, 20.705], [1.496, 7.397, 24.301], [3.247, 7.718, 22.485], [1.494, 4.958, 24.24], [6.747, 7.719, 22.492], [-0.254, 3.739, 18.497], [3.241, 4.987, 22.29], [-0.255, 6.247, 23.87], [5.166, 1.636, 14.14], [-0.253, 10.238, 22.299], [8.456, 8.888, 20.676], [8.682, 7.376, 19.149], [3.244, 6.248, 23.872], [4.996, 3.583, 22.778], [2.57, 6.87, 19.832], [0.032, 6.499, 18.999], [6.749, 11.501, 23.884], [6.831, 8.31, 18.638], [1.496, 3.583, 22.772], [3.44, 10.388, 20.155], [1.501, 10.209, 24.249], [8.496, 4.959, 24.244], [-0.258, 4.989, 22.287], [1.406, 8.006, 18.772], [3.437, 1.489, 15.442], [8.649, 2.362, 18.733], [3.128, 4.003, 18.523], [6.746, 4.992, 22.292], [6.748, 2.468, 22.494], [8.499, 10.21, 24.257], [10.061, 8.976, 18.657], [6.744, 4.394, 15.764], [6.746, 6.248, 23.876], [6.873, 4.914, 20.079], [10.048, 10.261, 20.177], [4.981, 3.939, 20.613], [8.502, 2.152, 24.305], [6.666, 9.921, 20.09], [1.503, 4.08, 20.596], [5.312, 11.238, 19.436], [4.879, 1.874, 16.755], [2.693, 3.275, 14.749], [3.256, 10.241, 22.298], [0.139, 1.36, 19.26], [8.499, 8.837, 22.785], [1.801, 4.188, 14.792], [8.805, 2.357, 14.427], [8.215, 11.252, 19.909], [3.274, 6.628, 13.485], [8.115, 9.997, 11.238], [3.023, 1.73, 19.617], [0.28, 7.627, 15.014], [10.106, 7.733, 11.825], [6.682, 9.229, 14.755], [6.998, 2.214, 15.35], [0.358, 8.567, 11.535], [6.089, 4.996, 16.639], [8.589, 3.673, 20.637], [2.093, 5.379, 14.986], [8.001, 10.125, 12.392], [0.526, 3.844, 14.668], [6.773, 3.132, 19.046], [7.823, 5.7, 18.496], [5.302, 4.447, 17.464], [2.984, 1.297, 12.921], [8.251, 9.833, 10.101], [8.053, 1.73, 17.092], [7.042, 10.228, 15.246]]}, "run_times": ["melt and quench of 2 cells with the learned potential PET-MAD, 64 runs (167 atoms): 2,391 to 5,762 s each on 4 vCPUs (AMD EPYC, Intel Xeon).", "r²SCAN relaxation, 122 runs (167 atoms): 195 to 1,183 s each on 16 vCPUs (AMD EPYC, Intel Xeon).", "HSE06 single point, 4 runs (167 atoms): 502 to 599 s each on 16 vCPUs (AMD EPYC).", "r²SCAN relaxation (167 atoms): 534 s on 16 vCPUs (AMD EPYC)."]}